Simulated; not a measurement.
{"formula": "Ca2SnS", "space_group": "R-3m", "property": "relaxed structure and formation energy", "method": {"name": "r²SCAN+rVV10", "program": "dft"}, "notes": ["A learned potential took the relaxation's first steps, and DFT finished it. No distortion of lower symmetry was looked for, except any that an order of spins or orbitals brings, so the crystal may be unstable against one.", "The values with spin–orbit coupling rest on a further run, with no atom moved. All the others leave it out.", "The hull is built from a list of measured and predicted phases of these elements, in the same method. Most of those were relaxed by a learned potential and then loosely by DFT, which in a few left the potential's cell as it was.", "The states at the Fermi level are averaged over about 0.1 eV.", "The formation energy is relative to fcc Ca, grey Sn and orthorhombic S₈.", "Our list of phases has no other structure of this formula, so none was compared."], "values": {"formation_energy_eV_per_atom": -1.501, "energy_above_hull_meV_per_atom": 127, "cohesive_energy_eV_per_atom": 4.24, "band_gap_eV": 0.0, "states_at_fermi_level_per_eV_per_atom": 0.17, "unenhanced_sommerfeld_coefficient_mJ_per_K2_per_mol_of_atoms": 0.4, "density_g_per_cm3": 3.58, "volume_Å3_per_atom": 26.75, "magnetic_order": "none", "formation_energy_with_spin_orbit_eV_per_atom": -1.502, "band_gap_with_spin_orbit_eV": 0.0, "states_at_fermi_level_with_spin_orbit_per_eV_per_atom": 0.17, "dimensions_of_bonding": 3, "is_polar": false, "nearest_neighbours_Å": {"Ca–S": 2.8, "Ca–Sn": 3.29}, "neighbours": {"Ca": "3 S at 2.80 Å and 3 Sn at 3.29 Å", "Sn": "6 Ca at 3.29 Å", "S": "6 Ca at 2.80 Å [SCa₆ octahedron]"}, "shortest_distances_of_other_pairs_Å": {"Ca–Ca": 3.9, "Sn–Sn": 3.9}, "lowest_mixture_of_other_formulas": [{"formula": "CaS", "space_group": "Fm-3m", "share_of_atoms": 0.5, "formation_energy_eV_per_atom": -2.485, "structure_is_from": "the Materials Project"}, {"formula": "CaSn", "space_group": "Cmcm", "share_of_atoms": 0.5, "formation_energy_eV_per_atom": -0.772, "structure_is_from": "the Materials Project"}], "energy_above_that_mixture_meV_per_atom": 127}, "structure": {"cell": {"a": 3.904, "c": 24.32}, "sites": [["Ca", "6c", 0, 0, 0.235], ["Sn", "3a", 0, 0, 0], ["S", "3b", 0, 0, 0.5]], "relaxed_in": "r²SCAN+rVV10", "before_relaxation": {"source": "a calculated one from the Alexandria database", "space_group": "R-3m", "cell": {"a": 3.927, "c": 24.561}, "sites": [["Ca", "6c", 0, 0, 0.2347], ["Sn", "3a", 0, 0, 0], ["S", "3b", 0, 0, 0.5]]}}, "notes_on_the_results": {"notes": ["Through its 3 S, Ca shares edges with 3 Ca, and corners with 9 Ca (Ca–S–Ca 88 to 180°). That count leaves out Sn.", "No moments survive from a start with parallel spins."], "on_the_method": {"known_error": "On compounds with a large volume per atom in our tests, it missed measured formation enthalpies by 0.06 eV per atom and volumes by 1.7% on average. Its competing phases and elements may have used any of our builds. Put on one zero, their energies agreed within 0.13 meV per atom in nine of ten, but about one magnetic run in fifty ended in another state."}}, "run_times": {"relaxation_and_ground_state": ["The learned potential PET-MAD, first guess at the structure, which DFT may not use (4 atoms): 10 s on 4 vCPUs (Intel Xeon).", "r²SCAN+rVV10 single point, 3 runs (4 atoms): from 8 s (100 k-points, spin-polarised) to 10 s (432 k-points, spin-polarised, light settings) on 4 vCPUs (AMD EPYC), summing to 26 s.", "r²SCAN+rVV10 relaxation (4 atoms, 432 k-points, 5 steps): 13 s on 4 vCPUs (AMD EPYC).", "r²SCAN+rVV10 relaxation (4 atoms, 2,646 k-points, 4 steps): 8 s on 16 vCPUs (AMD EPYC).", "r²SCAN+rVV10 single point with band energies (4 atoms, 400 k-points, bands at 276 k-points): 11 s on 4 vCPUs (AMD EPYC).", "r²SCAN+rVV10 single point with density of states (4 atoms, 1,350 k-points): 17 s on 4 vCPUs (AMD EPYC).", "r²SCAN+rVV10+SOC single point with density of states (4 atoms, 1,350 k-points): 11 s on 16 vCPUs (AMD EPYC).", "Together these used 10 vCPU-minutes."]}}